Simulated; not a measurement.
{"formula": "MoIr2Zn", "space_group": "P4/mmm", "property": "Mössbauer parameters", "of": {"nucleus": "193Ir"}, "method": {"name": "r²SCAN", "program": "dft", "known_error": "These runs use's own PAW data, which differ from the ground state's."}, "notes": ["Spin–orbit coupling is left out, which can move the gradients at and beside Ir. In our tests it moved some heavy elements' by next to nothing, and Bi's in Bi₂Se₃ by over half."], "values": {"sites": {"Ir": {"isomer_shift_mm_per_s": 0.44, "quadrupole_splitting_mm_per_s": 2.41, "Vzz_1e21_V_per_m2": 15.6, "asymmetry": 0, "Vzz_axis": "along c"}}}, "structure": {"cell": {"a": 2.816, "c": 7.167}, "sites": [["Mo", "1a", 0, 0, 0], ["Ir", "2h", 0.5, 0.5, 0.254], ["Zn", "1b", 0, 0, 0.5]], "relaxed_in": "r²SCAN", "starting_structure": "a calculated one from the Alexandria database"}, "ground_state": {"method": "r²SCAN", "program": "dft", "energy_above_hull_meV_per_atom": 6, "magnetic_order": "none"}, "notes_on_the_results": {"notes": ["The parameters are for atoms at rest. Velocities are for the γ ray of 73 keV. The splitting has the sign of eQVzz, for the ground level's tabulated quadrupole moment Q of +751 mb (Stone, IAEA, INDC(NDS)-0833, 2021).", "By Löwdin's projections in the DFT code, Ir's d orbitals hold 8.09 electrons, and dxy + dx²−y² − (dxz + dyz)/2 − dz² is −0.03, with z along the axis of Vzz. These counts move charge from anions to cations, so they compare only between sites with like neighbours, and to about 0.03 electron. A positive imbalance makes Vzz more positive, but uneven p orbitals, which aren't counted, often outweigh it.", "The isomer shift is against Ir metal, from the density at the nucleus by a straight line that is fitted to the measured shifts of 7 sites. So few sites make the known error itself unsure, and five of them are complex ions, which we calculated in salts of our own choice."]}, "run_times": {"this_property": ["r²SCAN single point with electric field gradients (4 atoms, 17,248 k-points): 53 s on 4 vCPUs (Intel Xeon).", "r²SCAN single point with electric field gradients on a coarser k-mesh as a check (4 atoms, 7,056 k-points): 28 s on 4 vCPUs (Intel Xeon).", "r²SCAN single point (4 atoms, 3,888 k-points): 27 s on 4 vCPUs (AMD EPYC).", "Together these used 7.2 vCPU-minutes."]}}